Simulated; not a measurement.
{"step": "Si3H8* + Cl* → SiH3SiH2SiH2* + HCl*", "face": "TaSi₂(10-12)", "about": "Part of a network of reactions for the thermal atomic layer deposition of TaSi2 on itself. The slab was cut from the crystal at rev-vdW-DF2's lattice (a = 4.800, c = 6.586 Å), and is 7.6 Å thick, with its lowest 52% of atoms held and Si outermost. In rev-vdW-DF2 it had the lowest surface energy of 24 endings of 6 low-index faces that aren't polar, each in its smallest cell, at chemical potentials midway between those of the film's equilibria with its two neighbouring solids. In rev-vdW-DF2's tests of this slab with Cl, CO and an adatom, a finer k-mesh than the energies' moved an energy of adsorption by up to 0.009 eV (0.6%), a wider cell (where the site was the same) by 0.01 eV (0.7%), and more held layers by 0.06 eV (3.8%), where the percentages are of those energies' mean size.", "method": "Plane-wave PAW DFT in our DFT code. rev-vdW-DF2 made the structures and vibrations, from starts that learned potentials proposed, and r²SCAN+rVV10, optB88-vdW and RPBE are single points on those structures. optB88-vdW is close kin to rev-vdW-DF2, so their agreement shows little, and RPBE has no dispersion, so it binds large fragments too weakly. A star marks what is adsorbed. Each fragment is alone in its cell on a clean face, where a film that grows is crowded and rough. Energies are electronic, with no zero-point energy unless they say so. The slab is Ta27Si60, with its lowest 45 atoms held, in a cell of 1.53 nm² by 25 Å, with a dipole correction. Its k-mesh is 2×2 shifted for structures and 3×3 shifted for energies, which are extrapolated from a Gaussian smearing of 0.2 eV. Each energy had a search for lower electronic states. rev-vdW-DF2's also tested for a magnet, and the other methods have spin only where it found one. Wavenumbers are with the slab held still, so by the reduced mass the stretch of a bond to one of its atoms is too low, by up to about half where that atom is much the lighter. Reactants and products are each at their lowest found, and apart, from runs that aren't among those timed here. For a metal complex that any cycle doses, a whole silane, H2, O2, O3 and N2O, that is only among the forms in which it lands from the gas. Atoms count as bonded within 1.22 times the sum of their covalent radii plus 0.1 Å, and hollows of different stacking aren't told apart.", "search": "The learned potential PET-MAD began 18 scans and 40 guesses with the bonds half made, and refined the lowest, which it also tried at 24 other places. Another learned potential climbed from 32 copies of the lowest tops. A second search began from a low pose of Si3H8* that DFT had relaxed. DFT tried 4 of the lowest paths, and a lower one may exist. Moves between sites and conformers are taken to be faster than the step. One calculator jumped between all these structures, which is the likely cause of any warning on its trajectory's energy.", "known_errors": ["Against 15 barriers of small molecules on Ru, Rh, Ir and NiAl, derived from measurements (three are those of functionals that match molecular beams, one of them RPBE), the mean absolute error was 0.41 eV (46% of the mean size) in rev-vdW-DF2, 0.50 (55%) in r²SCAN+rVV10, 0.35 (39%) in optB88-vdW and 0.16 (18%) in RPBE. On average rev-vdW-DF2 put the 7 from the gas 0.56 eV (77%) too low, the 5 splittings on the surface 0.29 eV (31%) too low and the 3 recombinations 0.28 eV (22%) too high. In rev-vdW-DF2, 29 differences between them of over 0.2 eV (0.87 on average) were 58% off, and 86% had the right sign. So rev-vdW-DF2 missed our pass mark (0.2 eV and 25%, with differences under 50% off and 85% right in sign). RPBE met it. Trends between faces are barely tested. No measured case had a halogen, a precursor or a large ligand, or was on Mo or a silicide.", "A random 162 steps were searched again on PET-MAD alone, about three times as hard and from another seed. In rev-vdW-DF2 its top was over 0.1 eV lower (about 14% of a typical barrier) in 24, and that much higher in 11. Only 10 of the lower ones were converged saddles that lead to the products, and those were at most 0.5 eV lower.", "As a test of the program alone, VASP made r²SCAN+rVV10 single points on the same structures for 1099 steps of smaller fragments without spin. Its barriers differed from our DFT code's by a mean 0.004 eV (0.6% of their mean size), and by at most 0.03."], "outcome": "On the lowest proposed path DFT couldn't converge this step's saddle, so the barrier is only an estimate, which may be too high or too low. The top is no stationary point: DFT relaxed it with its reacting coordinates held where PET-MAD's path was highest, and with springs on any other bond within the adsorbate that was about to part. ", "reaction_energy_eV": {"rev-vdW-DF2": 0.46, "r²SCAN+rVV10": 0.52, "optB88-vdW": 0.57, "RPBE": 0.43, "range": "0.14 eV, 28% of their mean size (0.11 eV without RPBE)", "signs": "agree"}, "in_rev-vdW-DF2": {"apart": {"Si3H8*": "Si to 1 Si and 2 Ta; H to 1 Ta (×2)", "Cl*": "Cl to 1 Si and 1 Ta", "HCl*": "no bond to the slab", "SiH3SiH2SiH2*": "Si to 1 Si and 1 Ta; H to 1 Ta (×3); Si to 1 Si and 2 Ta"}, "at_the_top": {"bonds_to_the_slab_Å": {"Si1–Ta(s)": [2.72, 2.75], "Si1–Si(s)": [2.79, 2.9], "H2–Ta(s)": [1.95], "H3–Si(s)": [1.68], "H3–Ta(s)": [2.05], "Si5–Si(s)": [2.52], "Si8–Si(s)": [2.42], "Si8–Ta(s)": [2.65], "H9–Ta(s)": [1.88], "Cl12–Si(s)": [2.34], "Cl12–Ta(s)": [2.79]}, "own_bonds_Å": {"Si1–H2": 1.65, "Si1–H4": 1.51, "Si1–Si5": 2.37, "Si5–H6": 1.49, "Si5–H7": 1.51, "Si5–Si8": 2.65, "Si8–H9": 1.78, "Si8–H10": 1.5, "Si8–H11": 1.5}, "bader_charge_e": -1.79, "bader_charges_e": {"Si1": 0.97, "Si5": 1.19, "Si8": 1.42, "Cl12": -0.66}, "work_function_eV": {"clean": 4.94, "with_it": 4.6}, "d_band_centre_of_the_bonded_atoms_when_clean_eV": 0.6, "largest_move_of_a_slab_atom_Å": 0.18, "structure_Å": "Si1 0.00 0.00 1.17; H2 1.29 -1.03 1.19; H3 -0.25 2.90 0.29; H4 0.54 0.91 2.24; Si5 -1.48 -1.51 2.23; H6 -2.92 -1.15 2.37; H7 -0.94 -1.88 3.59; Si8 -1.61 -4.11 1.76; H9 -2.71 -5.22 0.92; H10 -0.62 -4.70 2.71; H11 -2.84 -3.77 2.56; Cl12 -2.63 2.07 1.16; Ta(s) 0.03 1.48 -1.16; Ta(s) 1.39 -1.38 -0.72; Si(s) -2.28 0.37 -0.40; Si(s) 2.44 1.04 -0.03; Si(s) 0.79 3.98 -0.45; Si(s) -0.97 -2.57 0.01; Ta(s) -1.86 -4.96 -0.74; Ta(s) -3.02 2.69 -1.53"}}, "notes": ["In r²SCAN+rVV10 the top lies below the reactants or the products, so the barrier is only the rise to the higher of those."], "run_times": ["a search for a fragment's poses with the learned potential PET-MAD (98 atoms): 548 s on 16 vCPUs (AMD EPYC).", "a search for a step's saddles with the learned potential PET-MAD, 2 runs (99 atoms): 1,696 to 3,032 s each on 16 vCPUs (AMD EPYC, Intel Xeon).", "rev-vdW-DF2 search for a saddle and its ends in our DFT code, with the learned potential PET-MAD choosing the steps, 3 runs (99 atoms): 353 to 1,517 s each on 16 vCPUs (AMD EPYC).", "rev-vdW-DF2 relaxation of a slab in our DFT code (87 atoms): 36 s on 16 vCPUs (AMD EPYC).", "rev-vdW-DF2 single point on a slab in our DFT code, with a search for lower electronic states, 3 runs (87 to 99 atoms): 24 to 328 s each on 16 vCPUs (AMD EPYC).", "r²SCAN+rVV10 single point on a slab in our DFT code, with a search for lower electronic states, 2 runs (87 to 99 atoms): 135 to 207 s each on 16 vCPUs (AMD EPYC).", "optB88-vdW single point on a slab in our DFT code, with a search for lower electronic states, 2 runs (87 to 99 atoms): 43 to 56 s each on 16 vCPUs (AMD EPYC).", "RPBE single point on a slab in our DFT code, with a search for lower electronic states, 2 runs (87 to 99 atoms): 45 to 48 s each on 16 vCPUs (AMD EPYC).", "searches for saddles and their ends with a learned potential, and not DFT (99 atoms): 45 s on one shared H100.", "rev-vdW-DF2 force constants of an adsorbate by finite differences in our DFT code, 2 runs (99 atoms): 528 to 712 s each on 16 vCPUs (AMD EPYC)."]}